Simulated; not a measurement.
{"formula": "CdSe", "space_group": "P6_3mc", "property": "lattice thermal conductivity", "of": {"temperature_K": 600}, "method": {"name": "the phonons' Boltzmann equation with three-phonon, four-phonon and isotope scattering, and wave-like tunnelling between branches, on forces from r²SCAN+rVV10", "program": "The DFT code, phono3py 4.13 and FourPhonon 1.3, with our own scripts for the force constants", "known_error": "In our tests near 300 K, some in PBEsol, crystals that were too anharmonic for this method or had imaginary modes came out at 0.3 to 4 times the measured value."}, "notes": ["An element's sites are numbered in the order in which the structure lists them.", "Wavevectors q are in the reciprocal axes of the conventional cell.", "The remaining notes are on the crystal's structure and ground state.", "A crystal with this formula and space group has been made, but this one began from another, predicted structure, and needn't have the same arrangement of atoms."], "caution": "Some of these results are doubtful; see the notes after them.", "structure": {"cell": {"a": 4.316, "c": 14.081}, "sites": [["Cd", "2a", 0, 0, 0], ["Cd", "2b", "1/3", "2/3", 0.2501], ["Se", "2a", 0, 0, 0.1877], ["Se", "2b", "1/3", "2/3", 0.4379]], "relaxed_in": "r²SCAN+rVV10", "starting_structure": "a calculated one from the Open Quantum Materials Database"}, "values": {"conductivity_W_per_m_K": null}, "ground_state": {"method": "r²SCAN+rVV10", "program": "dft", "energy_above_hull_meV_per_atom": 0, "magnetic_order": "none"}, "notes_on_the_results": {"notes": ["The conductivity isn't settled, since in displacements as large as thermal motion's at 600 K the cubic forces are 34.7% of the harmonic ones, and we trust force constants of the lattice at rest only up to 30%. Its phonons' widths are on average 6.7% of their frequencies. The fitted force constants give no imaginary phonon.", "The solution itself came to 1.97 W/(m K), as a mean over directions. That and the figures below may be far off, and count as no values. In our tests, crystals that were too anharmonic mostly came out at 0.4 to 0.9 times their measured conductivities, but CuI at 4 times. The force constants were fitted to the forces in 108 randomly displaced supercells, with Born charges found by perturbation theory with r²SCAN.", "By direction, the solution came to 1.89 W/(m K) in the plane of a and b, and 2.14 along c.", "The heat capacity is 1.44 MJ/(m³ K). In displacements as large as classical thermal motion's, the cubic forces are 35% of the harmonic ones. The strongest bonds set that figure, which says little of a loosely held atom. Over all the modes, most of which carry little heat, the phonons' widths are on average 6.7% of their frequencies, and would be 3.8% without four-phonon scattering. Four-phonon collisions make 51% of the scattering of those that carry the heat.", "Half of the heat is carried by phonons below 26 cm⁻¹, and nine tenths below 81, in a spectrum that reaches 206 and whose widest gap runs from 137 to 167. Half is carried by free paths of over 37 nm, in modes that hold 0.92% of the heat capacity. Half is carried by phonons that are faster than 1.6 km/s, and half by those that live longer than 21 ps. These medians follow whichever modes still carry the heat, so more scattering can raise them.", "By frequency, in steps of 20 cm⁻¹ from zero, the shares of the heat are 35, 35, 16, 4, 3 and 6%, with 1% above 120. By branch, counted from the lowest at each wavevector, the first 6 carry 19, 21, 20, 5, 2 and 3%, and the other 18 together 31%.", "These are the 8 modes with the largest shares of the heat on this mesh of 1,445 wavevectors, each with its number of equivalent wavevectors, its frequency, speed and lifetime, and their joint share: branch 3 at q = (1/17, 0, 0), ×6, 19 cm⁻¹, 3.6 km/s, 64 ps, 6.3%; branch 3 at q = (1/17, 0, 1/5), ×12, 25 cm⁻¹, 3.4 km/s, 34 ps, 5.1%; branch 2 at q = (1/17, 0, 1/5), ×12, 12 cm⁻¹, 2.1 km/s, 69 ps, 4.1%; branch 3 at q = (0, 0, 1/5), ×2, 18 cm⁻¹, 3.9 km/s, 97 ps, 3.6%; branch 1 at q = (1/17, 0, 1/5), ×12, 11 cm⁻¹, 1.4 km/s, 110 ps, 3.0%; branch 2 at q = (1/17, 0, 0), ×6, 8 cm⁻¹, 1.5 km/s, 140 ps, 2.4%; branch 1 at q = (1/17, 0, 0), ×6, 8 cm⁻¹, 1.5 km/s, 130 ps, 2.2%; branch 9 at q = (1/17, 0, 2/5), ×12, 38 cm⁻¹, 3.5 km/s, 16 ps, 1.9%. The modes nearest Γ also stand for the longer waves that the mesh misses, so their shares, and those of the lowest frequencies, depend on the mesh. The four-phonon rates are sampled at random, so the lifetime and share of a mode that is scattered mostly that way can be far off.", "It would be 190% higher without four-phonon scattering, 1% higher with one isotope of each element, and the same by relaxation times, which treat every collision as resisting the flow. The rise without four-phonon scattering is more than those collisions' share suggests, partly since it rests on modes with little other scattering, which are sampled coarsely. Tunnelling between modes gives 7% of it, or 0.14 W/(m K), which is left out of the shares of the heat above. Our own correction for the longest sound waves, which phono3py's mesh samples poorly, gives 11% of the conductivity. In grains of 100 nm, whose walls scatter every phonon, it is 1.34 W/(m K), or 68% as much. Of the heat in those grains, tunnelling aside, half is carried below 36 cm⁻¹ and nine tenths below 102, and the lowest three branches carry 46%. With the bulk crystal's tunnelling, the conductivity within such a grain is 1.33 W/(m K) along a, 1.33 along b and 1.36 along c. Tunnelling isn't calculated again for the mean values without four-phonon scattering, with one isotope of each element and in grains, but is held at 0.14 W/(m K).", "By the fitted force constants, the lowest optical mode at Γ is 26 cm⁻¹, moving the atoms mostly perpendicular to c, with 63% of its kinetic energy on Cd (62% on Cd2) and 37% on Se (37% on Se1); and the lowest mode of the waves that double the cell, at A, is 16 cm⁻¹, moving the atoms mostly perpendicular to c, with 60% of its kinetic energy on Cd (31% on Cd2 and 29% on Cd1) and 40% on Se (21% on Se1 and 19% on Se2). Under 40 cm⁻¹ the fit can be off by tens of cm⁻¹, and can hide a weak instability.", "At 600 K its phonons are strongly damped. Heat then also shifts their frequencies, which is left out, and can change the value by a third or more.", "A separate calculation of its harmonic spectrum, by frozen waves, found no imaginary mode at its own wavevectors.", "The remaining notes are on the crystal's structure and ground state.", "At its size, the gap in r²SCAN+rVV10 is typically 20 to 40% too narrow, by our tests, and can be under half the real one."]}, "run_times": {"this_property": ["Drawing of randomly displaced supercells: 1 s on 4 vCPUs (Intel Xeon).", "r²SCAN+rVV10 single point, 112 runs: from 10 s (40 atoms, 4 k-points) to 44 s (40 atoms, 24 k-points) on 16 vCPUs (AMD EPYC), summing to 35 min.", "r²SCAN DFPT permittivity and Born charges with their ground state (8 atoms, 147 k-points, 400-point k-mesh for the density and further k-points of its own for the field's response): 69 s on 16 vCPUs (AMD EPYC).", "phono3py and FourPhonon, phonon Boltzmann transport with three-phonon scattering and randomly sampled four-phonon processes, after a fit of force constants to given forces (8 atoms, 1,445 three-phonon q-points): 2.8 min on 16 vCPUs (Intel Xeon).", "Together these used 10 vCPU-hours."]}}